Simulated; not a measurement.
{"formula": "BaSr3Sn2", "space_group": "Pmc2_1", "property": "Mössbauer parameters", "of": {"nucleus": "119Sn"}, "method": {"name": "r²SCAN", "program": "dft", "known_error": "In our tests its isomer shifts missed 27 measured ones by 0.12 mm/s on average, and its splittings were typically a quarter off, and too large for tin(II)."}, "notes": ["The parameters are for atoms at rest. Velocities are for the γ ray of 23.87 keV. The splitting has the sign of eQVzz, for the excited level's tabulated quadrupole moment Q of −132 mb (Stone, IAEA, INDC(NDS)-0833, 2021). A site's number counts its element's sites in the structure's order.", "The isomer shift is against CaSnO₃ or SnO₂, from the density at the nucleus by a straight line that is fitted to the measured shifts of 27 sites. How well it ranks similar crystals hasn't been tested.", "Spin–orbit coupling is left out, which can move the gradients at and beside Sn. In our tests it moved some heavy elements' by next to nothing, and Bi's in Bi₂Se₃ by over half."], "caution": "The crystal's structure or ground state is in some doubt; see the notes after the results.", "values": {"sites": {"Sn1": {"isomer_shift_mm_per_s": 1.86, "quadrupole_splitting_mm_per_s": -0.06, "Vzz_1e21_V_per_m2": 0.68, "asymmetry": 0.66, "Vzz_axis": "along a"}, "Sn2": {"isomer_shift_mm_per_s": 1.84, "quadrupole_splitting_mm_per_s": 0.34, "Vzz_1e21_V_per_m2": -3.78, "asymmetry": 0.66, "Vzz_axis": "along a"}}, "mean_isomer_shift_mm_per_s": 1.85}, "structure": {"cell": {"a": 5.43, "b": 10.134, "c": 8.721}, "sites": [["Ba", "2a", 0, 0.07, 0], ["Sr", "2a", 0, 0.3279, 0.3704], ["Sr", "2b", 0.5, 0.178, 0.6709], ["Sr", "2b", 0.5, 0.4281, 0.0436], ["Sn", "2a", 0, 0.358, 0.7614], ["Sn", "2b", 0.5, 0.147, 0.2781]], "relaxed_in": "r²SCAN", "starting_structure": "a calculated one from the Alexandria database"}, "ground_state": {"method": "r²SCAN", "program": "dft", "energy_above_hull_meV_per_atom": 4, "magnetic_order": "none"}, "notes_on_the_results": {"notes": ["By Löwdin's projections, Sn1's valence shell holds 1.35 s and 3.41 p electrons, of which the p orbital along the axis of Vzz holds 1.14 electrons, and the two across it 1.13 each on average; Sn2's valence shell holds 1.35 s and 3.41 p electrons, of which the p orbital along the axis of Vzz holds 1.15 electrons, and the two across it 1.13 each on average. These counts move charge from anions to cations, so they compare only between sites with like neighbours, and to about 0.03 electron. In our tests an imbalance of under 0.2 electron followed the gradient poorly. In a few test crystals an s electron was worth about +3.6 mm/s of shift, and a p electron −0.4.", "The remaining notes are on the crystal's structure and ground state.", "In r²SCAN, a gap as narrow as this crystal's is often half the real one, or less."]}, "run_times": {"this_property": ["r²SCAN single point with electric field gradients (12 atoms, 90 k-points): 47 s on 4 vCPUs (AMD EPYC).", "r²SCAN single point (12 atoms, 90 k-points): 75 s on 4 vCPUs (AMD EPYC).", "Together these used 8.1 vCPU-minutes."]}}